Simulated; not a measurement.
{"formula": "Cs2TlLaBr6", "space_group": "P2_1/c", "property": "Bader charges", "method": {"name": "r²SCAN+rVV10, with Bader's analysis of the density", "program": "our DFT code", "known_error": "In our tests on over 100 crystals, our DFT code's and VASP's mean charges of an element differed by 0.01 e in the median, and by about 0.3 e at most, in perchlorates, where our DFT code's match a calculation with all the electrons."}, "notes": ["A Bader charge is not an oxidation state: in a salt it's usually smaller, and in an alloy it also counts how the atoms share the space.", "Our own script averages the atoms' charges, and gives any maximum of the density on a bond between two like atoms of a non-metal or metalloid to those atoms.", "The values leave out spin–orbit coupling.", "The remaining notes are on the crystal's structure and ground state.", "Without spin–orbit coupling, the gap in r²SCAN+rVV10 of a halide of Tl or Pb is typically about 10% too narrow.", "With spin–orbit coupling a gap in r²SCAN+rVV10 is usually too narrow, so it needn't be nearer the real one than the gap without."], "structure": {"cell": {"a": 7.79, "b": 8.837, "c": 14.04, "beta": 122.11}, "sites": [["Cs", "4e", 0.2127, 0.0874, 0.7535], ["Tl", "2a", 0, 0, 0], ["La", "2d", 0.5, 0, 0.5], ["Br", "4e", 0.1422, 0.1708, 0.458], ["Br", "4e", 0.2899, 0.708, 0.4541], ["Br", "4e", 0.3533, 0.0218, 0.2606]], "relaxed_in": "r²SCAN+rVV10", "starting_structure": "a calculated one from the Alexandria database"}, "values": {"mean_charges_e": {"Cs": 0.86, "Tl": 0.69, "La": 2.0, "Br": -0.73}, "mean_basin_volumes_Å3": {"Cs": 40.2, "Tl": 32.0, "La": 21.6, "Br": 43.9}}, "ground_state": {"method": "r²SCAN+rVV10", "program": "our DFT code", "energy_above_hull_meV_per_atom": 40, "magnetic_order": "none"}, "notes_on_the_results": {"notes": ["The basins leave out 3% of the cell, where the density is under 0.001 electrons per bohr³."]}, "run_times": {"this_property": ["Our DFT code, r²SCAN+rVV10 single point with Bader charges (20 atoms, 60 k-points): 12 s on 16 vCPUs (AMD EPYC)."]}}